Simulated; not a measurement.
{"formula": "BaZr(AsO4)2", "space_group": "P-3", "property": "lattice thermal conductivity", "of": {"temperature_K": 300}, "method": {"name": "harmonic phonons by finite displacements in r²SCAN", "program": "Our DFT code for the forces and phonopy 4.13 for the interpolation, with our own scripts for the force constants and sums", "known_error": "In our tests of r²SCAN, 11 of 136 crystals with a measured structure had an imaginary mode, and in 7 crystals whose lowest mode was at 20i to 73i cm⁻¹, VASP's lay within 9 cm⁻¹ of it."}, "notes": ["Wavevectors q are in the reciprocal axes of the conventional cell.", "The remaining notes are on the crystal's structure and ground state.", "The gap in r²SCAN is typically 20 to 30% too narrow, by our tests."], "values": {"conductivity_W_per_m_K": null}, "structure": {"cell": {"a": 5.313, "c": 7.695}, "sites": [["Ba", "1a", 0, 0, 0], ["Zr", "1b", 0, 0, 0.5], ["As", "2d", "1/3", "2/3", 0.2557], ["O", "2d", "1/3", "2/3", 0.0407], ["O", "6g", 0.0805, 0.3361, 0.3307]], "relaxed_in": "r²SCAN", "starting_structure": "a calculated one from the Alexandria database"}, "ground_state": {"method": "r²SCAN", "program": "our DFT code", "energy_above_hull_meV_per_atom": 14, "magnetic_order": "none"}, "notes_on_the_results": {"notes": ["No conductivity was calculated, since the Boltzmann equation needs every phonon to be real.", "There are imaginary modes at 1 of the 5 wavevectors that were calculated. The lowest calculated mode is 27i cm⁻¹ at q = (1/3, 1/3, 1/6). It has 76% of its kinetic energy on O and 13% on Zr. O moves furthest. So the crystal would distort at 0 K, unless zero-point motion prevents it. Heat can make such a structure stable, which harmonic phonons can't show.", "The remaining notes are on the crystal's structure and ground state.", "The crystal lies 14 meV per atom above another structure of this formula, one from the Materials Project in space group C2/m."]}, "run_times": {"this_property": ["Our DFT code, r²SCAN single point, 16 runs (12 atoms): from 11 s to 28 s (both of those: 72 k-points) on 4 vCPUs (Intel Xeon), summing to 5.1 min.", "Our DFT code, r²SCAN single point, 51 runs: from 5 s (24 atoms, 36 k-points) to 61 s (72 atoms, 16 k-points) on 16 vCPUs, summing to 13 min.", "Our DFT code, r²SCAN DFPT permittivity and Born charges with their ground state (12 atoms, 48 k-points, further k-points of its own for the field's response): 10 s on 16 vCPUs (Intel Xeon).", "phonopy, phonon spectrum and thermal properties from given force constants (12 atoms): 5 s on 4 vCPUs (AMD EPYC).", "phonopy, phonon density of states from given force constants (12 atoms): 3 s on 4 vCPUs (AMD EPYC).", "Together these used 3.9 vCPU-hours."]}}